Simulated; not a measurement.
{"formula": "Sr2Mg17", "space_group": "P6_3/mmc", "property": "plasma frequency and Fermi velocity", "method": {"name": "r²SCAN", "program": "The DFT code and BoltzTraP2 26.3.1", "known_error": "In our tests on 28 metals, its plasma frequencies missed the measured ones by 13% in the median and were mostly too high, most of all in the magnets Fe and FeSn, at 1.7 and 2.6 times the measured."}, "notes": ["BoltzTraP2 interpolated the bands from 6084 irreducible k-points. The sums over the Fermi surface are at 300 K, without spin–orbit coupling. The plasma frequency is Drude's, unscreened. All electrons are taken to have one mean free path λ, which isn't calculated. Correlations that make electrons heavier are left out."], "structure": {"cell": {"a": 10.482, "c": 10.283}, "sites": [["Sr", "2b", 0, 0, 0.25], ["Sr", "2c", "1/3", "2/3", 0.25], ["Mg", "4f", "1/3", "2/3", 0.6026], ["Mg", "6g", 0.5, 0, 0], ["Mg", "12j", 0.3683, 0.0389, 0.25], ["Mg", "12k", 0.1656, 0.3312, 0.0201]], "relaxed_in": "r²SCAN", "starting_structure": "a measured one from the Crystallography Open Database"}, "values": {"plasma_frequency_eV": 3.56, "rms_fermi_velocity_1e5_m_per_s": 5.28, "resistivity_times_mean_free_path_1e-16_ohm_m2": 22.3, "lowest_plasma_frequency_eV": 3.47, "highest_plasma_frequency_eV": 3.74, "resistivity_times_mean_free_path_along_best_axis_1e-16_ohm_m2": 20.5, "resistivity_times_mean_free_path_along_worst_axis_1e-16_ohm_m2": 23.4}, "ground_state": {"method": "r²SCAN", "program": "dft", "energy_above_hull_meV_per_atom": 0, "magnetic_order": "none"}, "notes_on_the_results": {"notes": ["The plasma frequency is 3.47 eV in the ab plane and 3.74 along c, with a root mean square of 3.56. On their own k-mesh, these sums have 0.45 states per eV and atom at the Fermi level.", "The resistivity times λ is 23.4 × 10⁻¹⁶ Ω m² in the ab plane and 20.5 along c, with a harmonic mean of 22.3."]}, "run_times": {"this_property": ["r²SCAN single point with band energies, 22 runs (38 atoms, 4×4×4 k-mesh): from 27 s (bands at 15 k-points) to 5.8 min (bands at 1,014 k-points) on 16 vCPUs (AMD EPYC), summing to 67 min.", "BoltzTraP2, band interpolation and Boltzmann transport, 7 runs (38 atoms, 14 bands): from 3 s (15 irreducible k-points) to 46 s (2,280 irreducible k-points) on 4 vCPUs, summing to 72 s.", "BoltzTraP2, band interpolation and Boltzmann transport (38 atoms, 14 bands, 6,084 irreducible k-points): 4.7 min on 32 vCPUs (AMD EPYC).", "Together these used 20 vCPU-hours."]}}